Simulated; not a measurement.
{"formula": "Rb3ZnNi2F9", "space_group": "P-3m1", "property": "band gap and magnetic moments under pressure", "method": {"name": "r²SCAN+U (U = 2.4 eV on Ni), from cells of slightly less and more volume with the shape and atoms relaxed, at 0 K", "program": "dft", "known_error": "In our tests of r²SCAN on nine mostly stiff crystals without moments, the gap's dE/d ln V was on average 1.0 eV from the measured one and its dE/dP 7 meV per GPa, though a soft crystal's error per GPa can be many times that, and those tests say nothing of a magnet's slopes."}, "notes": ["The remaining notes are on the crystal's structure and ground state.", "In our tests on five chlorides and bromides, the gap in r²SCAN with a U was up to 1.5 eV too narrow. We have tested no fluoride, whose gap may be several eV too narrow.", "r²SCAN+U can choose the wrong magnetic order, or give one to a crystal that really has none."], "caution": "Some of these results are doubtful; see the notes after them.", "values": {"gap_slope_with_pressure_meV_per_GPa": 11.0, "gap_slope_with_log_volume_eV": -0.93, "least_direct_gap_slope_with_log_volume_eV": -0.88, "log_moment_slope_with_log_volume": 0.02, "hydrostatic_bulk_modulus_GPa": 84.9}, "structure": {"cell": {"a": 5.779, "c": 7.078}, "sites": [["Rb", "1a", 0, 0, 0], ["Rb", "2d", "1/3", "2/3", 0.3325], ["Zn", "1b", 0, 0, 0.5], ["Ni", "2d", "1/3", "2/3", 0.8337], ["F", "3e", 0.5, 0, 0], ["F", "6i", 0.1674, 0.8326, 0.6675]], "relaxed_in": "r²SCAN+U (U = 2.4 eV on Ni)", "starting_structure": "a calculated one from the Alexandria database"}, "ground_state": {"method": "r²SCAN+U", "program": "dft", "energy_above_hull_meV_per_atom": 2, "band_gap_eV": 5.13, "magnetic_order": "antiferromagnetic"}, "notes_on_the_results": {"notes": ["With 2% less and more volume (steps of 0.02 in ln V), and the shape and atoms relaxed, in the same magnetic order, the pressure changes by +1.78 and −1.62 GPa, which is a bulk modulus of 84.9 GPa. Each 1% of volume changes a by 0.33% and c by 0.33%.", "The r²SCAN+U gap changes by +16 meV when squeezed and by −21 meV when stretched, so dE/d ln V is −0.93 eV and dE/dP is 11.0 meV per GPa.", "The least direct gap changes by +16 meV when squeezed and by −19 meV when stretched, so its dE/d ln V is −0.88 eV and its dE/dP is 10.4 meV per GPa.", "The integral of the spin density's size, which is 0.26 μB per atom, changes by −0.05% when squeezed and by +0.04% when stretched, so d ln m/d ln V is 0.02.", "A slope of under 1 eV in the volume is within the method's error, so even its sign is unsure.", "The remaining notes are on the crystal's structure and ground state.", "In rougher runs, whose k-points may differ, another magnetic order lies only 1.1 meV per Ni above the one that is given, and has a gap in r²SCAN+U that is about 0.3 eV narrower."]}, "run_times": {"this_property": ["r²SCAN+U relaxation in a fixed cell, 5 runs (15 atoms, 243 k-points, spin-polarised): from 9 s (1 step) to 50 s (4 steps) on 16 vCPUs, summing to 2.0 min.", "r²SCAN+U single point with band energies, 3 runs (15 atoms, 243 k-points, spin-polarised): from 10 s (bands at 37 k-points) to 23 s (bands at 38 k-points) on 16 vCPUs, summing to 51 s.", "Together these used 46 vCPU-minutes."]}}